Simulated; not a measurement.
{"formula": "Ti5Re4Rh", "space_group": "P4/mmm", "property": "plasma frequency and Fermi velocity", "method": {"name": "r²SCAN", "program": "The DFT code and BoltzTraP2 26.3.1", "known_error": "In our tests on 28 metals, its plasma frequencies missed the measured ones by 13% in the median and were mostly too high, most of all in the magnets Fe and FeSn, at 1.7 and 2.6 times the measured."}, "notes": ["BoltzTraP2 interpolated the bands from 344 irreducible k-points. The sums over the Fermi surface are at 300 K, without spin–orbit coupling. The plasma frequency is Drude's, unscreened. All electrons are taken to have one mean free path λ, which isn't calculated. Correlations that make electrons heavier are left out."], "values": {"plasma_frequency_eV": 5.11, "rms_fermi_velocity_1e5_m_per_s": 5.33, "resistivity_times_mean_free_path_1e-16_ohm_m2": 10.7, "lowest_plasma_frequency_eV": 3.68, "highest_plasma_frequency_eV": 5.7, "resistivity_times_mean_free_path_along_best_axis_1e-16_ohm_m2": 8.62, "resistivity_times_mean_free_path_along_worst_axis_1e-16_ohm_m2": 21.3}, "structure": {"cell": {"a": 3.099, "c": 15.533}, "sites": [["Ti", "1a", 0, 0, 0], ["Ti", "2g", 0, 0, 0.2006], ["Ti", "2g", 0, 0, 0.3973], ["Re", "2h", 0.5, 0.5, 0.0998], ["Re", "2h", 0.5, 0.5, 0.3015], ["Rh", "1d", 0.5, 0.5, 0.5]], "relaxed_in": "r²SCAN", "starting_structure": "a calculated one from the Open Quantum Materials Database"}, "ground_state": {"method": "r²SCAN", "program": "dft", "energy_above_hull_meV_per_atom": 28, "magnetic_order": "none"}, "notes_on_the_results": {"notes": ["The plasma frequency is 5.70 eV in the ab plane and 3.68 along c, with a root mean square of 5.11. On their own k-mesh, these sums have 0.53 states per eV and atom at the Fermi level.", "The resistivity times λ is 8.62 × 10⁻¹⁶ Ω m² in the ab plane and 21.3 along c, with a harmonic mean of 10.7."]}, "run_times": {"this_property": ["r²SCAN single point with band energies (10 atoms, 324 k-points, bands at 63 k-points): 30 s on 4 vCPUs (Intel Xeon).", "r²SCAN single point with band energies, 4 runs (10 atoms, 324 k-points): from 17 s (bands at 144 k-points) to 37 s (bands at 344 k-points) on 16 vCPUs (Intel Xeon), summing to 89 s.", "BoltzTraP2, band interpolation and Boltzmann transport, 3 runs (10 atoms, 13 bands): from 6 s (63 irreducible k-points) to 9 s (344 irreducible k-points) on 4 vCPUs (AMD EPYC), summing to 23 s.", "Together these used 27 vCPU-minutes."]}}